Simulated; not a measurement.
{"material": "amorphous Y₂O₃ on Si", "family": "amorphous oxides melted in DFT on cubic channels", "design": {"channel": "Si", "host": "Y", "guest": null, "share": 0.4, "nitrogen": 0}, "what": "one periodic stack of amorphous Y₂O₃ and Si(001), with two interfaces", "formula": "Y44O82Si88", "method": "A stack is periodic, with two abrupt interfaces on Si(001), and has no native oxide, interlayer, hydrogen or fixed charge. The insulator has just enough extra anions to take the electrons of the faces' cut bonds. The insulator was first melted and quenched between the faces by the learned potential PET-MAD. It was melted again by Langevin dynamics in r²SCAN (420 eV, Γ point, steps of 3 fs, every mass set to 25 u), for 3.6 ps at 4500 K, and cooled over 8.1 ps. The channel was held as the potential had left it, and its outer three planes were freed below 1100 K. Then r²SCAN relaxed it for up to about eight steps at one k-point, with the channel's inner planes held, and lined up the two sides by the potentials at their atoms. The insulator's edges are medians over 6 cells of the glass alone, which PET-MAD quenched and r²SCAN relaxed. They are from PBE0 with 1/ε∞ of exact exchange, in one snapshot of PET-MAD's zero-point and 300 K vibrations. The channel's edges are HSE06's at r²SCAN's lattice, with the valence edge raised as spin–orbit coupling raises r²SCAN's. The code is our DFT code, but for the channel's lattice and spin–orbit shift and the glass's ε∞, which are VASP's.", "check_against_measurements": {"summary": "This method failed its check, on eight pairs whose measured values were already known, all by internal photoemission in one group. The insulator's conduction edge over the channel's valence edge was 0.46 eV off about its mean miss (root mean square), where 0.35 was asked. The same stacks gave about 0.6 without the DFT melt, and one value for every pair would give 0.22. The edge lay 0.4 eV too low on silicon, on average, with ZrO₂'s 0.9 eV too low, and 0.4 eV too high on Ge and GaAs. Barriers for holes weren't scored. The channel's gap, which the barrier for electrons subtracts, is unchecked, as are the density, the permittivity and the bonds.", "properties": {}}, "caveats": ["The channel's faces keep much of the shape that the potential gave them. In trials, about three quarters of silicon's bonds to the insulator outlasted the DFT melt, and a third of Ge's and GaAs's. A silica-rich glass may melt only in part, as half or more of a silica layer's bonds outlasted it too.", "A stack has a gap if r²SCAN gives it over 0.3 eV at its one k-point. The others are averaged in, and the mean is unsound if they are the majority.", "By our own rule, a cell is partly crystallised if its cations' strongest Bragg peak is over half a perfect crystal's. Glassy ones have 0.15 to 0.4 of it, and some lie between.", "The hybrid's gaps of these glasses can miss those of real films by about 2 eV either way. Silica's is 9.9 eV against a measured 8.9 (Afanas'ev and Stesmans, 2000)."], "caution": "Some of these results are doubtful; see the notes after them.", "against_photoemission": "In this design's mean, the insulator's conduction edge over the channel's valence edge is 0.25 eV below the median of 2 series of measurements (whose values span 0.4 eV), and the barrier for holes is within 0.1 eV of the median of 2 series of measurements (whose values span 0.8 eV). Without the DFT melt, the insulator's conduction edge over the channel's valence edge is 0.16 eV below the median of 2 series of measurements (whose values span 0.4 eV), and the barrier for holes is 0.18 eV below the median of 2 series of measurements (whose values span 0.8 eV).", "this_stack": {"electron_barrier_ev": 1.452, "hole_barrier_ev": 2.893, "r2scan_gap_at_one_k_point_ev": 1.076}, "mean_of_all_stacks": {"electron_barrier_ev": 1.547, "hole_barrier_ev": 2.798, "percent_with_a_gap": 100.0}, "partly_crystallised": false, "strongest_bragg_peak_of_the_cations": 0.408, "mean_atom_of_the_channel_faces": {"bonds_to_insulator_anions": 2.0, "bonds_to_insulator_cations": 0.0, "bonds_along_the_face": 0.0, "share_with_under_four_bonds": 0.0}, "largest_force_left_ev_angstrom": 0.101, "without_the_dft_melt": {"electron_barrier_ev": 1.513, "hole_barrier_ev": 2.833}, "share_of_face_bonds_that_outlasted_the_dft_melt": 0.84, "share_of_insulator_bonds_that_outlasted_it": 0.16, "oxygen_oxygen_bonds": 0, "structure_from_learned_potential": {"lattice_angstrom": [[10.88, 0.0, 0.0], [0.0, 10.88, 0.0], [0.0, 0.0, 32.175]], "sites_fractional": [["Si", 0.0323, 0.017, 0.4219], ["Si", 0.2248, 0.2366, 0.4251], ["Si", 0.9712, 0.4763, 0.4247], ["Si", 0.2693, 0.7634, 0.4228], ["Si", 0.4713, 0.978, 0.4253], ["Si", 0.7711, 0.2608, 0.425], ["Si", 0.5275, 0.5263, 0.4202], ["Si", 0.7344, 0.7419, 0.4191], ["Si", 0.1183, 0.3741, 0.382], ["Si", 0.3692, 0.126, 0.3834], ["Si", 0.1344, 0.8754, 0.3793], ["Si", 0.378, 0.6262, 0.3798], ["Si", 0.6293, 0.3712, 0.382], ["Si", 0.8803, 0.1229, 0.3822], ["Si", 0.618, 0.8804, 0.3803], ["Si", 0.8768, 0.6253, 0.3805], ["Si", 0.9986, 0.2496, 0.3381], ["Si", 0.2532, 0.0031, 0.3374], ["Si", 0.0024, 0.7514, 0.3387], ["Si", 0.2483, 0.4986, 0.3397], ["Si", 0.4986, 0.2489, 0.3402], ["Si", 0.7507, 0.0016, 0.3394], ["Si", 0.5003, 0.7511, 0.3372], ["Si", 0.7501, 0.4994, 0.3383], ["Si", 0.125, 0.125, 0.2959], ["Si", 0.375, 0.375, 0.2959], ["Si", 0.125, 0.625, 0.2959], ["Si", 0.375, 0.875, 0.2959], ["Si", 0.625, 0.125, 0.2959], ["Si", 0.875, 0.375, 0.2959], ["Si", 0.625, 0.625, 0.2959], ["Si", 0.875, 0.875, 0.2959], ["Si", 0.0, 0.0, 0.2536], ["Si", 0.25, 0.25, 0.2536], ["Si", 0.0, 0.5, 0.2536], ["Si", 0.25, 0.75, 0.2536], ["Si", 0.5, 0.0, 0.2536], ["Si", 0.75, 0.25, 0.2536], ["Si", 0.5, 0.5, 0.2536], ["Si", 0.75, 0.75, 0.2536], ["Si", 0.125, 0.375, 0.2113], ["Si", 0.375, 0.125, 0.2113], ["Si", 0.125, 0.875, 0.2113], ["Si", 0.375, 0.625, 0.2113], ["Si", 0.625, 0.375, 0.2113], ["Si", 0.875, 0.125, 0.2113], ["Si", 0.625, 0.875, 0.2113], ["Si", 0.875, 0.625, 0.2113], ["Si", 0.0, 0.25, 0.1691], ["Si", 0.25, 0.0, 0.1691], ["Si", 0.0, 0.75, 0.1691], ["Si", 0.25, 0.5, 0.1691], ["Si", 0.5, 0.25, 0.1691], ["Si", 0.75, 0.0, 0.1691], ["Si", 0.5, 0.75, 0.1691], ["Si", 0.75, 0.5, 0.1691], ["Si", 0.125, 0.125, 0.1268], ["Si", 0.375, 0.375, 0.1268], ["Si", 0.125, 0.625, 0.1268], ["Si", 0.375, 0.875, 0.1268], ["Si", 0.625, 0.125, 0.1268], ["Si", 0.875, 0.375, 0.1268], ["Si", 0.625, 0.625, 0.1268], ["Si", 0.875, 0.875, 0.1268], ["Si", 0.001, 0.9988, 0.0853], ["Si", 0.2459, 0.2535, 0.0831], ["Si", 0.9987, 0.5024, 0.0817], ["Si", 0.2486, 0.7519, 0.0835], ["Si", 0.4967, 0.0035, 0.0825], ["Si", 0.7474, 0.2524, 0.0823], ["Si", 0.5051, 0.4951, 0.0843], ["Si", 0.7491, 0.7517, 0.0846], ["Si", 0.1161, 0.3701, 0.0378], ["Si", 0.3746, 0.1355, 0.039], ["Si", 0.1237, 0.8798, 0.04], ["Si", 0.3776, 0.6209, 0.0448], ["Si", 0.6285, 0.3793, 0.0362], ["Si", 0.8705, 0.1164, 0.0436], ["Si", 0.6178, 0.8688, 0.0419], ["Si", 0.878, 0.6381, 0.0397], ["Si", 0.0093, 0.2095, 0.9976], ["Si", 0.2341, 0.0229, 0.9982], ["Si", 0.97, 0.7928, 0.9944], ["Si", 0.2597, 0.494, 0.0016], ["Si", 0.4703, 0.2854, 0.9935], ["Si", 0.7509, 0.9842, 0.0013], ["Si", 0.5193, 0.7186, 0.9995], ["Si", 0.744, 0.5296, 0.9964], ["O", 0.5542, 0.2362, 0.7685], ["Y", 0.4785, 0.2438, 0.6691], ["O", 0.6695, 0.8639, 0.629], ["O", 0.3575, 0.6245, 0.8929], ["Y", 0.3128, 0.4755, 0.5047], ["Y", 0.6759, 0.8841, 0.7054], ["Y", 0.1578, 0.2041, 0.7161], ["O", 0.94, 0.2317, 0.9533], ["Y", 0.0287, 0.925, 0.7406], ["O", 0.7566, 0.4998, 0.8177], ["O", 0.1264, 0.1258, 0.4412], ["Y", 0.8248, 0.7873, 0.5843], ["O", 0.2335, 0.9593, 0.7559], ["Y", 0.9319, 0.1079, 0.8173], ["O", 0.7808, 0.7948, 0.4637], ["O", 0.9593, 0.5878, 0.7656], ["Y", 0.025, 0.0828, 0.6291], ["Y", 0.6544, 0.528, 0.6938], ["Y", 0.1635, 0.6966, 0.59], ["Y", 0.1695, 0.5987, 0.7556], ["O", 0.2875, 0.2157, 0.7723], ["O", 0.0307, 0.7735, 0.9488], ["O", 0.37, 0.4003, 0.9815], ["O", 0.4448, 0.9376, 0.805], ["O", 0.8747, 0.8295, 0.7072], ["O", 0.5253, 0.5833, 0.6393], ["O", 0.7542, 0.3504, 0.702], ["O", 0.8208, 0.4909, 0.9558], ["Y", 0.4247, 0.0673, 0.7545], ["Y", 0.8813, 0.4515, 0.5273], ["O", 0.223, 0.4083, 0.7176], ["O", 0.8587, 0.6488, 0.5329], ["O", 0.8087, 0.2575, 0.7965], ["O", 0.8571, 0.8894, 0.982], ["O", 0.7219, 0.2023, 0.4678], ["O", 0.4663, 0.6075, 0.5507], ["O", 0.9503, 0.3863, 0.5829], ["Y", 0.2491, 0.2588, 0.8385], ["O", 0.0019, 0.5299, 0.4707], ["O", 0.863, 0.9587, 0.5497], ["O", 0.1469, 0.5526, 0.6393], ["O", 0.2796, 0.312, 0.4634], ["O", 0.1589, 0.7898, 0.8788], ["O", 0.2045, 0.5724, 0.9638], ["Y", 0.7349, 0.1844, 0.7384], ["O", 0.2215, 0.3877, 0.8924], ["Y", 0.764, 0.1604, 0.9142], ["Y", 0.0501, 0.0085, 0.5273], ["Y", 0.1922, 0.5858, 0.8566], ["O", 0.3718, 0.5962, 0.7379], ["O", 0.138, 0.7519, 0.7094], ["O", 0.7177, 0.9852, 0.7688], ["O", 0.6803, 0.4421, 0.5333], ["O", 0.6352, 0.6315, 0.4339], ["Y", 0.3316, 0.5243, 0.6727], ["O", 0.6517, 0.6883, 0.7373], ["O", 0.8219, 0.7272, 0.8632], ["O", 0.4874, 0.407, 0.704], ["Y", 0.0011, 0.7328, 0.4857], ["Y", 0.9703, 0.6749, 0.6765], ["O", 0.9904, 0.9431, 0.4636], ["O", 0.9944, 0.7755, 0.6187], ["O", 0.9959, 0.5156, 0.8676], ["O", 0.5952, 0.5137, 0.8926], ["Y", 0.2384, 0.9093, 0.8248], ["O", 0.8188, 0.5553, 0.6537], ["O", 0.1984, 0.6947, 0.4599], ["Y", 0.9444, 0.4195, 0.8069], ["Y", 0.6722, 0.0799, 0.6146], ["Y", 0.3871, 0.3917, 0.7643], ["Y", 0.5369, 0.7097, 0.8906], ["O", 0.4868, 0.4952, 0.4673], ["O", 0.1795, 0.5203, 0.5522], ["O", 0.3207, 0.7874, 0.6247], ["O", 0.2646, 0.7119, 0.8044], ["O", 0.1812, 0.4538, 0.804], ["O", 0.2979, 0.0791, 0.8655], ["Y", 0.4602, 0.7481, 0.7716], ["Y", 0.625, 0.6226, 0.5094], ["O", 0.0267, 0.9239, 0.8149], ["O", 0.354, 0.3678, 0.6277], ["O", 0.5368, 0.9071, 0.8911], ["O", 0.3734, 0.8669, 0.4376], ["O", 0.4937, 0.2459, 0.9446], ["Y", 0.8553, 0.3444, 0.643], ["Y", 0.4177, 0.43, 0.9072], ["O", 0.9838, 0.1251, 0.7491], ["O", 0.3376, 0.1151, 0.6912], ["O", 0.0547, 0.2677, 0.6555], ["O", 0.1105, 0.0082, 0.6822], ["Y", 0.9609, 0.8488, 0.8831], ["O", 0.6316, 0.6269, 0.9823], ["Y", 0.7781, 0.6804, 0.7938], ["O", 0.5301, 0.0347, 0.4674], ["Y", 0.6385, 0.3205, 0.8315], ["O", 0.4194, 0.3395, 0.5374], ["O", 0.8457, 0.0198, 0.8736], ["O", 0.1131, 0.1369, 0.5722], ["Y", 0.5192, 0.4295, 0.5872], ["O", 0.2945, 0.9644, 0.9561], ["O", 0.4319, 0.3691, 0.8377], ["Y", 0.1501, 0.3732, 0.6019], ["Y", 0.2795, 0.8966, 0.6877], ["O", 0.8423, 0.1412, 0.6318], ["O", 0.6389, 0.801, 0.5439], ["O", 0.0445, 0.2511, 0.8443], ["Y", 0.2453, 0.7578, 0.9403], ["O", 0.0973, 0.8202, 0.5362], ["O", 0.6179, 0.0982, 0.547], ["O", 0.1269, 0.1217, 0.984], ["O", 0.608, 0.1472, 0.8681], ["Y", 0.6287, 0.9587, 0.8338], ["Y", 0.5063, 0.7485, 0.602], ["Y", 0.025, 0.3501, 0.9048], ["O", 0.6193, 0.0864, 0.6854], ["Y", 0.4406, 0.0612, 0.9125], ["O", 0.8676, 0.372, 0.4393], ["Y", 0.6993, 0.9592, 0.5068], ["Y", 0.7939, 0.534, 0.8897], ["O", 0.4505, 0.7552, 0.9569], ["Y", 0.5474, 0.2268, 0.5036], ["O", 0.6177, 0.2805, 0.6197], ["O", 0.5972, 0.7445, 0.8234], ["O", 0.8162, 0.3291, 0.881], ["O", 0.681, 0.0558, 0.9646], ["O", 0.4665, 0.8781, 0.7177]]}, "structure_after_r2scan_melt": {"lattice_angstrom": [[10.88, 0.0, 0.0], [0.0, 10.88, 0.0], [0.0, 0.0, 32.175]], "sites_fractional": [["Si", 0.0331, 0.0079, 0.427], ["Si", 0.2315, 0.2235, 0.4254], ["Si", 0.9616, 0.4909, 0.4309], ["Si", 0.2697, 0.7617, 0.4211], ["Si", 0.4802, 0.9656, 0.4266], ["Si", 0.7641, 0.2691, 0.4301], ["Si", 0.5328, 0.5084, 0.4268], ["Si", 0.7309, 0.7272, 0.4241], ["Si", 0.1161, 0.3796, 0.3888], ["Si", 0.3767, 0.1147, 0.3836], ["Si", 0.1279, 0.8738, 0.379], ["Si", 0.3821, 0.6169, 0.384], ["Si", 0.63, 0.3679, 0.382], ["Si", 0.8769, 0.1223, 0.3892], ["Si", 0.6256, 0.874, 0.3833], ["Si", 0.8711, 0.6227, 0.3808], ["Si", 0.9991, 0.2524, 0.3429], ["Si", 0.251, 1.0, 0.3375], ["Si", 0.9963, 0.7465, 0.3386], ["Si", 0.2481, 0.4964, 0.342], ["Si", 0.4978, 0.2455, 0.34], ["Si", 0.7528, 0.0014, 0.3408], ["Si", 0.5014, 0.747, 0.3395], ["Si", 0.7486, 0.4953, 0.338], ["Si", 0.125, 0.125, 0.2959], ["Si", 0.375, 0.375, 0.2959], ["Si", 0.125, 0.625, 0.2959], ["Si", 0.375, 0.875, 0.2959], ["Si", 0.625, 0.125, 0.2959], ["Si", 0.875, 0.375, 0.2959], ["Si", 0.625, 0.625, 0.2959], ["Si", 0.875, 0.875, 0.2959], ["Si", 0.0, 0.0, 0.2536], ["Si", 0.25, 0.25, 0.2536], ["Si", 0.0, 0.5, 0.2536], ["Si", 0.25, 0.75, 0.2536], ["Si", 0.5, 0.0, 0.2536], ["Si", 0.75, 0.25, 0.2536], ["Si", 0.5, 0.5, 0.2536], ["Si", 0.75, 0.75, 0.2536], ["Si", 0.125, 0.375, 0.2113], ["Si", 0.375, 0.125, 0.2113], ["Si", 0.125, 0.875, 0.2113], ["Si", 0.375, 0.625, 0.2113], ["Si", 0.625, 0.375, 0.2113], ["Si", 0.875, 0.125, 0.2113], ["Si", 0.625, 0.875, 0.2113], ["Si", 0.875, 0.625, 0.2113], ["Si", 0.0, 0.25, 0.1691], ["Si", 0.25, 0.0, 0.1691], ["Si", 0.0, 0.75, 0.1691], ["Si", 0.25, 0.5, 0.1691], ["Si", 0.5, 0.25, 0.1691], ["Si", 0.75, 0.0, 0.1691], ["Si", 0.5, 0.75, 0.1691], ["Si", 0.75, 0.5, 0.1691], ["Si", 0.125, 0.125, 0.1268], ["Si", 0.375, 0.375, 0.1268], ["Si", 0.125, 0.625, 0.1268], ["Si", 0.375, 0.875, 0.1268], ["Si", 0.625, 0.125, 0.1268], ["Si", 0.875, 0.375, 0.1268], ["Si", 0.625, 0.625, 0.1268], ["Si", 0.875, 0.875, 0.1268], ["Si", 0.9999, 0.9999, 0.0839], ["Si", 0.2456, 0.2541, 0.0839], ["Si", 0.9967, 0.5063, 0.0813], ["Si", 0.2496, 0.7502, 0.0833], ["Si", 0.4947, 0.0021, 0.0825], ["Si", 0.7509, 0.2519, 0.0817], ["Si", 0.5065, 0.4934, 0.0839], ["Si", 0.749, 0.7554, 0.0832], ["Si", 0.1249, 0.3808, 0.0383], ["Si", 0.367, 0.1301, 0.0392], ["Si", 0.1242, 0.8788, 0.0386], ["Si", 0.3847, 0.6248, 0.0442], ["Si", 0.628, 0.3764, 0.0353], ["Si", 0.8775, 0.1252, 0.0403], ["Si", 0.6258, 0.8877, 0.0391], ["Si", 0.8683, 0.6337, 0.0364], ["Si", 0.0116, 0.2403, 0.9967], ["Si", 0.2162, 0.0327, 0.9947], ["Si", 0.9737, 0.7803, 0.9948], ["Si", 0.2856, 0.4839, 0.9999], ["Si", 0.4792, 0.2628, 0.9961], ["Si", 0.768, 0.9919, 0.993], ["Si", 0.5139, 0.7424, 0.0016], ["Si", 0.7205, 0.5352, 0.9917], ["O", 0.8946, 0.6792, 0.6531], ["Y", 0.888, 0.1407, 0.7028], ["O", 0.2307, 0.8991, 0.5381], ["O", 0.2717, 0.309, 0.8927], ["Y", 0.9076, 0.9919, 0.5885], ["Y", 0.9697, 0.5056, 0.6891], ["Y", 0.6983, 0.2756, 0.6146], ["O", 0.9432, 0.2929, 0.9563], ["Y", 0.725, 0.7421, 0.6892], ["O", 0.648, 0.749, 0.6245], ["O", 0.1317, 0.1169, 0.4422], ["Y", 0.0054, 0.8292, 0.6879], ["O", 0.9728, 0.4599, 0.7921], ["Y", 0.3662, 0.1142, 0.805], ["O", 0.7877, 0.778, 0.4678], ["O", 0.2272, 0.7335, 0.8887], ["Y", 0.2152, 0.5108, 0.5895], ["Y", 0.7985, 0.575, 0.7806], ["Y", 0.5423, 0.9166, 0.6149], ["Y", 0.2798, 0.9539, 0.7084], ["O", 0.3506, 0.1416, 0.6922], ["O", 0.7539, 0.289, 0.8666], ["O", 0.3808, 0.3749, 0.984], ["O", 0.6219, 0.8099, 0.9009], ["O", 0.0172, 0.295, 0.7071], ["O", 0.2743, 0.5532, 0.8238], ["O", 0.7822, 0.5389, 0.7137], ["O", 0.7641, 0.5035, 0.9437], ["Y", 0.534, 0.6026, 0.5958], ["Y", 0.0226, 0.2893, 0.5925], ["O", 0.0907, 0.7714, 0.8145], ["O", 0.3429, 0.6299, 0.6256], ["O", 0.5515, 0.1179, 0.7682], ["O", 0.8705, 0.8846, 0.9848], ["O", 0.701, 0.2295, 0.4749], ["O", 0.3854, 0.5416, 0.5484], ["O", 0.8383, 0.3776, 0.5694], ["Y", 0.3049, 0.7664, 0.8239], ["O", 0.9805, 0.5645, 0.4742], ["O", 0.5873, 0.3081, 0.5497], ["O", 0.3896, 0.082, 0.8756], ["O", 0.2905, 0.2544, 0.4705], ["O", 0.5142, 0.1908, 0.9529], ["O", 0.8277, 0.935, 0.6884], ["Y", 0.0222, 0.9694, 0.7971], ["O", 0.5038, 0.7849, 0.8229], ["Y", 0.4703, 0.2946, 0.8931], ["Y", 0.201, 0.083, 0.5164], ["Y", 0.6086, 0.4443, 0.7044], ["O", 0.9003, 0.9257, 0.8561], ["O", 0.9749, 0.6761, 0.7356], ["O", 0.8765, 0.167, 0.6251], ["O", 0.2146, 0.2985, 0.6349], ["O", 0.6278, 0.6231, 0.4375], ["Y", 0.4029, 0.4338, 0.788], ["O", 0.0829, 0.9889, 0.7286], ["O", 0.7095, 0.7637, 0.7663], ["O", 0.0442, 0.1097, 0.557], ["Y", 0.0197, 0.7484, 0.4991], ["Y", 0.2253, 0.3073, 0.7056], ["O", 0.0151, 0.9333, 0.4698], ["O", 0.3247, 0.6867, 0.757], ["O", 0.0029, 0.2267, 0.8716], ["O", 0.5407, 0.6459, 0.7059], ["Y", 0.0026, 0.7304, 0.8761], ["O", 0.1653, 0.5109, 0.7117], ["O", 0.2084, 0.7152, 0.4645], ["Y", 0.1175, 0.5997, 0.774], ["Y", 0.3335, 0.6155, 0.6943], ["Y", 0.0444, 0.2709, 0.801], ["Y", 0.6314, 0.6147, 0.9022], ["O", 0.5105, 0.445, 0.4717], ["O", 0.1511, 0.6748, 0.5553], ["O", 0.4998, 0.7886, 0.5559], ["O", 0.2478, 0.2855, 0.7783], ["O", 0.4058, 0.4224, 0.7196], ["O", 0.0417, 0.5335, 0.8834], ["Y", 0.5509, 0.1074, 0.7016], ["Y", 0.2123, 0.824, 0.6067], ["O", 0.5207, 0.9111, 0.6941], ["O", 0.3444, 0.9337, 0.7728], ["O", 0.7859, 0.6528, 0.8544], ["O", 0.3747, 0.8601, 0.44], ["O", 0.4409, 0.8142, 0.9649], ["Y", 0.3478, 0.1603, 0.6154], ["Y", 0.6975, 0.8395, 0.8375], ["O", 0.5496, 0.1285, 0.6264], ["O", 0.0437, 0.9094, 0.6258], ["O", 0.0237, 0.4879, 0.6183], ["O", 0.7017, 0.5984, 0.5496], ["Y", 0.906, 0.3947, 0.9], ["O", 0.6091, 0.6381, 0.9796], ["Y", 0.6704, 0.2386, 0.8052], ["O", 0.6917, 0.9843, 0.5613], ["Y", 0.8261, 0.0991, 0.8867], ["O", 0.2098, 0.7883, 0.6784], ["O", 0.6544, 0.0392, 0.8596], ["O", 0.3872, 0.1461, 0.545], ["Y", 0.8776, 0.6078, 0.5915], ["O", 0.2495, 0.9805, 0.9486], ["O", 0.6336, 0.4304, 0.7782], ["Y", 0.3844, 0.3533, 0.5196], ["Y", 0.3301, 0.731, 0.5207], ["O", 0.7066, 0.2448, 0.6932], ["O", 0.8894, 0.7847, 0.5541], ["O", 0.4706, 0.4943, 0.8912], ["Y", 0.246, 0.5115, 0.8897], ["O", 0.3448, 0.9612, 0.6223], ["O", 0.1981, 0.3459, 0.5514], ["O", 0.1165, 0.141, 0.978], ["O", 0.9, 0.1387, 0.779], ["Y", 0.5096, 0.7946, 0.7542], ["Y", 0.7219, 0.4175, 0.5153], ["Y", 0.2411, 0.7713, 0.953], ["O", 0.6201, 0.4492, 0.6342], ["Y", 0.5395, 0.9864, 0.9163], ["O", 0.8553, 0.3855, 0.4457], ["Y", 0.6962, 0.7949, 0.5296], ["Y", 0.1887, 0.1336, 0.894], ["O", 0.2455, 0.5618, 0.9586], ["Y", 0.5868, 0.117, 0.5221], ["O", 0.5385, 0.9996, 0.4712], ["O", 0.0326, 0.7475, 0.9495], ["O", 0.1608, 0.0787, 0.8267], ["O", 0.7278, 0.0417, 0.9466], ["O", 0.48, 0.2828, 0.8257]]}, "structure_after_r2scan": {"lattice_angstrom": [[10.88, 0.0, 0.0], [0.0, 10.88, 0.0], [0.0, 0.0, 32.175]], "sites_fractional": [["Si", 0.0304, 0.0008, 0.4275], ["Si", 0.2294, 0.2201, 0.4255], ["Si", 0.9629, 0.4869, 0.4301], ["Si", 0.2674, 0.7635, 0.4218], ["Si", 0.4804, 0.9647, 0.4262], ["Si", 0.7641, 0.2654, 0.4287], ["Si", 0.5301, 0.5089, 0.4262], ["Si", 0.7331, 0.7247, 0.4251], ["Si", 0.1163, 0.3731, 0.3885], ["Si", 0.3758, 0.1172, 0.3838], ["Si", 0.1291, 0.8724, 0.3792], ["Si", 0.3785, 0.6153, 0.3842], ["Si", 0.6293, 0.3686, 0.3815], ["Si", 0.8778, 0.1174, 0.3887], ["Si", 0.6239, 0.8668, 0.3828], ["Si", 0.8726, 0.621, 0.3812], ["Si", 0.9971, 0.2472, 0.3419], ["Si", 0.2519, 0.0002, 0.3377], ["Si", 0.9986, 0.7475, 0.3388], ["Si", 0.2456, 0.4947, 0.3418], ["Si", 0.4981, 0.2464, 0.3399], ["Si", 0.75, 0.999, 0.3416], ["Si", 0.498, 0.745, 0.3392], ["Si", 0.7487, 0.4976, 0.3379], ["Si", 0.125, 0.125, 0.2959], ["Si", 0.375, 0.375, 0.2959], ["Si", 0.125, 0.625, 0.2959], ["Si", 0.375, 0.875, 0.2959], ["Si", 0.625, 0.125, 0.2959], ["Si", 0.875, 0.375, 0.2959], ["Si", 0.625, 0.625, 0.2959], ["Si", 0.875, 0.875, 0.2959], ["Si", 0.0, 0.0, 0.2536], ["Si", 0.25, 0.25, 0.2536], ["Si", 0.0, 0.5, 0.2536], ["Si", 0.25, 0.75, 0.2536], ["Si", 0.5, 0.0, 0.2536], ["Si", 0.75, 0.25, 0.2536], ["Si", 0.5, 0.5, 0.2536], ["Si", 0.75, 0.75, 0.2536], ["Si", 0.125, 0.375, 0.2113], ["Si", 0.375, 0.125, 0.2113], ["Si", 0.125, 0.875, 0.2113], ["Si", 0.375, 0.625, 0.2113], ["Si", 0.625, 0.375, 0.2113], ["Si", 0.875, 0.125, 0.2113], ["Si", 0.625, 0.875, 0.2113], ["Si", 0.875, 0.625, 0.2113], ["Si", 0.0, 0.25, 0.1691], ["Si", 0.25, 0.0, 0.1691], ["Si", 0.0, 0.75, 0.1691], ["Si", 0.25, 0.5, 0.1691], ["Si", 0.5, 0.25, 0.1691], ["Si", 0.75, 0.0, 0.1691], ["Si", 0.5, 0.75, 0.1691], ["Si", 0.75, 0.5, 0.1691], ["Si", 0.125, 0.125, 0.1268], ["Si", 0.375, 0.375, 0.1268], ["Si", 0.125, 0.625, 0.1268], ["Si", 0.375, 0.875, 0.1268], ["Si", 0.625, 0.125, 0.1268], ["Si", 0.875, 0.375, 0.1268], ["Si", 0.625, 0.625, 0.1268], ["Si", 0.875, 0.875, 0.1268], ["Si", 0.9971, 0.0029, 0.0835], ["Si", 0.2456, 0.2544, 0.0836], ["Si", 0.9973, 0.5048, 0.0814], ["Si", 0.2484, 0.7533, 0.0828], ["Si", 0.4963, 0.003, 0.0825], ["Si", 0.7478, 0.2544, 0.0819], ["Si", 0.5052, 0.4972, 0.084], ["Si", 0.7503, 0.7532, 0.0827], ["Si", 0.127, 0.3833, 0.0388], ["Si", 0.3678, 0.1299, 0.0397], ["Si", 0.1228, 0.8823, 0.0383], ["Si", 0.3832, 0.628, 0.0438], ["Si", 0.6256, 0.3786, 0.0355], ["Si", 0.8748, 0.1303, 0.04], ["Si", 0.6293, 0.8853, 0.04], ["Si", 0.8728, 0.6319, 0.0359], ["Si", 0.0105, 0.2447, 0.9977], ["Si", 0.2177, 0.0396, 0.9949], ["Si", 0.9748, 0.7837, 0.9939], ["Si", 0.2829, 0.4885, 0.9997], ["Si", 0.4747, 0.267, 0.9962], ["Si", 0.7687, 0.994, 0.9947], ["Si", 0.517, 0.7444, 0.0008], ["Si", 0.7237, 0.5343, 0.9919], ["O", 0.8997, 0.6839, 0.6537], ["Y", 0.901, 0.1468, 0.7011], ["O", 0.237, 0.9061, 0.539], ["O", 0.272, 0.3207, 0.8925], ["Y", 0.9043, 0.9916, 0.5903], ["Y", 0.9743, 0.5082, 0.6879], ["Y", 0.6982, 0.2848, 0.6142], ["O", 0.9415, 0.2951, 0.957], ["Y", 0.7245, 0.7575, 0.686], ["O", 0.6619, 0.7561, 0.6201], ["O", 0.132, 0.1094, 0.4424], ["Y", 0.0058, 0.834, 0.6879], ["O", 0.98, 0.4681, 0.7896], ["Y", 0.3742, 0.1266, 0.8036], ["O", 0.7867, 0.7741, 0.4691], ["O", 0.2328, 0.7405, 0.8879], ["Y", 0.2176, 0.5069, 0.5936], ["Y", 0.8061, 0.5921, 0.7785], ["Y", 0.543, 0.9247, 0.6148], ["Y", 0.2688, 0.9749, 0.7042], ["O", 0.3542, 0.1566, 0.6908], ["O", 0.7567, 0.2934, 0.8682], ["O", 0.3784, 0.3801, 0.9828], ["O", 0.6209, 0.8174, 0.8985], ["O", 0.0315, 0.3008, 0.699], ["O", 0.274, 0.5617, 0.8234], ["O", 0.7868, 0.5481, 0.7126], ["O", 0.7652, 0.506, 0.9435], ["Y", 0.5299, 0.608, 0.5948], ["Y", 0.0003, 0.2945, 0.5825], ["O", 0.097, 0.7838, 0.8144], ["O", 0.3435, 0.653, 0.6241], ["O", 0.5612, 0.1293, 0.7677], ["O", 0.8703, 0.8871, 0.984], ["O", 0.7015, 0.232, 0.4737], ["O", 0.3807, 0.5387, 0.5488], ["O", 0.8309, 0.3854, 0.5636], ["Y", 0.3102, 0.7747, 0.8233], ["O", 0.9859, 0.5628, 0.4725], ["O", 0.5822, 0.3138, 0.5484], ["O", 0.3911, 0.0938, 0.875], ["O", 0.2845, 0.2544, 0.4708], ["O", 0.5105, 0.1999, 0.9524], ["O", 0.8347, 0.9472, 0.6844], ["Y", 0.0274, 0.9753, 0.7957], ["O", 0.5039, 0.8118, 0.8206], ["Y", 0.4712, 0.3058, 0.893], ["Y", 0.1968, 0.0875, 0.5179], ["Y", 0.6171, 0.4556, 0.7036], ["O", 0.9047, 0.9348, 0.8537], ["O", 0.9716, 0.6896, 0.7388], ["O", 0.8768, 0.1767, 0.6231], ["O", 0.2934, 0.3629, 0.6387], ["O", 0.6328, 0.6158, 0.4394], ["Y", 0.4137, 0.4495, 0.7891], ["O", 0.0755, 0.9985, 0.7262], ["O", 0.71, 0.7756, 0.7674], ["O", 0.0299, 0.1088, 0.5542], ["Y", 0.0192, 0.7446, 0.5011], ["Y", 0.2417, 0.3284, 0.7049], ["O", 0.012, 0.9272, 0.4705], ["O", 0.3383, 0.6917, 0.7591], ["O", 0.0072, 0.2322, 0.8718], ["O", 0.5445, 0.6585, 0.7024], ["Y", 0.9971, 0.7343, 0.8745], ["O", 0.1663, 0.5256, 0.7109], ["O", 0.2069, 0.7144, 0.4651], ["Y", 0.1219, 0.608, 0.7731], ["Y", 0.3384, 0.6273, 0.6931], ["Y", 0.0541, 0.2806, 0.803], ["Y", 0.6346, 0.6246, 0.9022], ["O", 0.5043, 0.4446, 0.4711], ["O", 0.1551, 0.679, 0.5562], ["O", 0.496, 0.7918, 0.557], ["O", 0.2565, 0.2996, 0.7776], ["O", 0.4153, 0.4382, 0.7213], ["O", 0.0414, 0.54, 0.8839], ["Y", 0.5577, 0.1176, 0.7007], ["Y", 0.2161, 0.8307, 0.6072], ["O", 0.5496, 0.9192, 0.6892], ["O", 0.3475, 0.9525, 0.7657], ["O", 0.7951, 0.6665, 0.8532], ["O", 0.3738, 0.8612, 0.4397], ["O", 0.4447, 0.8147, 0.9634], ["Y", 0.359, 0.1811, 0.6159], ["Y", 0.6998, 0.8546, 0.8362], ["O", 0.5532, 0.1401, 0.6265], ["O", 0.0488, 0.9159, 0.6256], ["O", 0.0164, 0.4806, 0.6173], ["O", 0.6881, 0.6, 0.5467], ["Y", 0.9073, 0.3996, 0.9009], ["O", 0.6139, 0.6405, 0.9792], ["Y", 0.6756, 0.2566, 0.8043], ["O", 0.6892, 0.9907, 0.5616], ["Y", 0.8306, 0.1064, 0.888], ["O", 0.2114, 0.796, 0.6805], ["O", 0.6602, 0.0487, 0.8614], ["O", 0.3868, 0.1515, 0.5453], ["Y", 0.8522, 0.6062, 0.5942], ["O", 0.253, 0.9893, 0.9481], ["O", 0.6426, 0.4442, 0.7772], ["Y", 0.3801, 0.3552, 0.5204], ["Y", 0.3268, 0.7318, 0.5215], ["O", 0.7083, 0.2556, 0.6908], ["O", 0.8847, 0.7811, 0.5554], ["O", 0.4756, 0.5078, 0.8901], ["Y", 0.2458, 0.5217, 0.8895], ["O", 0.3433, 0.9769, 0.6268], ["O", 0.1954, 0.331, 0.5576], ["O", 0.1162, 0.1452, 0.9796], ["O", 0.9122, 0.1555, 0.7776], ["Y", 0.5113, 0.8117, 0.7519], ["Y", 0.7064, 0.4253, 0.5112], ["Y", 0.2446, 0.7784, 0.9511], ["O", 0.6438, 0.4701, 0.6325], ["Y", 0.5384, 0.9927, 0.9149], ["O", 0.8544, 0.3836, 0.4444], ["Y", 0.694, 0.799, 0.5302], ["Y", 0.1956, 0.1408, 0.893], ["O", 0.2431, 0.5697, 0.9593], ["Y", 0.5833, 0.1203, 0.5212], ["O", 0.5398, 0.0017, 0.4704], ["O", 0.0336, 0.7572, 0.9478], ["O", 0.1659, 0.0899, 0.8251], ["O", 0.7258, 0.0434, 0.9489], ["O", 0.4867, 0.2945, 0.826]]}, "definitions": "The barrier for holes is the channel's valence edge less the insulator's, and that for electrons is the insulator's conduction edge less the channel's. By our own rule, the glass's valence edge passes over one filled level for every 20 anions, which in oxides usually puts it 0.2 to 0.7 eV under the highest, and with nitrogen can put it further. Its conduction edge passes over up to as many empty levels that are spread over fewer than ten atoms.", "notes_on_the_results": {"caveats": ["Half or more of this design's stacks partly crystallised, so its mean barriers aren't those of a wholly amorphous insulator."]}, "run_times": ["r²SCAN and HSE06 on the channel's crystal in our DFT code (8 atoms): 26 s on 16 vCPUs (Intel Xeon).", "melt, quench and vibrations of the glass with PET-MAD, 6 runs (100 atoms): 794 to 1,457 s each on 4 vCPUs (AMD EPYC, Intel Xeon).", "r²SCAN relaxation of the glass in our DFT code, 6 runs (100 atoms): 71 to 793 s each on 16 vCPUs (AMD EPYC, Intel Xeon).", "levels of the glass in our DFT code, once with HSE06 and twice with dielectric-dependent PBE0, 6 runs (100 atoms): 268 to 374 s each on 16 vCPUs (AMD EPYC, Intel Xeon).", "melt and quench of the insulator on the channel with PET-MAD, 10 runs (214 atoms): 526 to 1,783 s each on 16 vCPUs (AMD EPYC, Intel Xeon).", "r²SCAN dynamics of the stack in our DFT code, 390 runs (214 atoms): 381 to 2,705 s each on 16 vCPUs (AMD EPYC, Intel Xeon).", "r²SCAN relaxation of the stack in our DFT code, 20 runs (214 atoms): 92 to 303 s each on 16 vCPUs (AMD EPYC, Intel Xeon)."]}